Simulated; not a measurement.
{"formula": "Ti2Pd3In", "space_group": "P-3m1", "property": "relaxed structure and formation energy", "method": {"name": "r²SCAN", "program": "dft", "known_error": "On alloys and other crystals with few anions or none in our tests, it missed measured formation enthalpies by 0.05 eV per atom and volumes by 1.5% on average. Its competing phases and elements may have used any of our builds. Put on one zero, their energies agreed within 0.13 meV per atom in nine of ten, but about one magnetic run in fifty ended in another state."}, "notes": ["A learned potential took the relaxation's first steps, and DFT finished it. No distortion of lower symmetry was looked for, except any that an order of spins or orbitals brings, so the crystal may be unstable against one.", "The hull is built from a list of measured and predicted phases of these elements, in the same method. Most of those were relaxed by a learned potential and then loosely by DFT, which in a few left the potential's cell as it was.", "In our tests the cohesive energies of 22 transition metals missed by 0.4 eV per atom on average, and a compound carries its elements' errors in proportion.", "The states at the Fermi level are averaged over about 0.1 eV.", "A label such as Ti1 counts that element's sites, in the structure's order.", "The formation energy is relative to ω-Ti (lower in r²SCAN than its usual form), fcc Pd (ferromagnetic in r²SCAN, unlike the real metal; the moments lower that metal by about 10 meV per Pd atom) and tetragonal In.", "Our list of phases has no other structure of this formula, so none was compared."], "values": {"formation_energy_eV_per_atom": -0.575, "energy_above_hull_meV_per_atom": 22, "cohesive_energy_eV_per_atom": 4.59, "band_gap_eV": 0.0, "states_at_fermi_level_per_eV_per_atom": 0.87, "unenhanced_sommerfeld_coefficient_mJ_per_K2_per_mol_of_atoms": 2.06, "density_g_per_cm3": 9.0, "volume_Å3_per_atom": 16.3, "magnetic_order": "none", "dimensions_of_bonding": 3, "is_polar": false, "nearest_neighbours_Å": {"Ti–Pd": 2.59, "Pd–In": 2.75}, "neighbours": {"Ti1": "8 Pd (2 at 2.59 and 6 at 2.68 Å) and 6 Ti at 3.24 Å", "Ti2": "8 Pd (6 at 2.72 and 2 at 3.00 Å) and 6 In at 3.23 Å", "Ti3": "8 Pd at 2.62 to 2.88 Å, 3 In at 3.11 Å and 3 Ti at 3.24 Å", "Pd1": "5 Ti (1 at 2.59, 3 at 2.67 and 1 at 3.00 Å), 3 In at 2.81 Å and 3 Pd at 3.22 Å", "Pd2": "4 Ti (3 at 2.72 and 1 at 2.82 Å), 4 In (1 at 2.75 and 3 at 2.82 Å) and 3 Pd at 3.08 Å", "Pd3": "7 Ti (1 at 2.62, 3 at 2.68 and 3 at 2.88 Å), 6 Pd (3 at 2.93 and 3 at 3.22 Å) and 1 In at 2.98 Å", "In": "8 Pd at 2.75 to 2.98 Å and 6 Ti (3 at 3.11 and 3 at 3.23 Å)"}, "lowest_mixture_of_other_formulas": [{"formula": "Pd2TiIn", "space_group": "Fm-3m", "share_of_atoms": 0.667, "formation_energy_eV_per_atom": -0.619, "structure_is_from": "the Materials Project"}, {"formula": "Ti2Pd3", "space_group": "Cmcm", "share_of_atoms": 0.208, "formation_energy_eV_per_atom": -0.616, "structure_is_from": "the Materials Project"}, {"formula": "Ti2Pd", "space_group": "I4/mmm", "share_of_atoms": 0.125, "formation_energy_eV_per_atom": -0.453, "structure_is_from": "the Materials Project"}], "energy_above_that_mixture_meV_per_atom": 22}, "structure": {"cell": {"a": 4.495, "c": 11.179}, "sites": [["Ti", "1a", 0, 0, 0], ["Ti", "1b", 0, 0, 0.5], ["Ti", "2d", "1/3", "2/3", 0.1736], ["Pd", "2c", 0, 0, 0.2315], ["Pd", "2d", "1/3", "2/3", 0.4262], ["Pd", "2d", "1/3", "2/3", 0.9389], ["In", "2d", "1/3", "2/3", 0.6725]], "relaxed_in": "r²SCAN", "before_relaxation": {"source": "a calculated one from the Alexandria database", "space_group": "P-3m1", "cell": {"a": 4.527, "c": 11.245}, "sites": [["Ti", "1a", 0, 0, 0], ["Ti", "1b", 0, 0, 0.5], ["Ti", "2d", "1/3", "2/3", 0.1734], ["Pd", "2c", 0, 0, 0.2315], ["Pd", "2d", "1/3", "2/3", 0.4264], ["Pd", "2d", "1/3", "2/3", 0.9387], ["In", "2d", "1/3", "2/3", 0.6732]]}}, "notes_on_the_results": {"notes": ["No lower state came from starting with parallel or opposed spins. The first, coarse run had moments, which died in the relaxation."]}, "run_times": {"relaxation_and_ground_state": ["The learned potential PET-MAD, first guess at the structure, which DFT may not use (12 atoms): 10 s on 4 vCPUs (AMD EPYC).", "r²SCAN single point, 17 runs (12 atoms): from 11 s (256 k-points, light settings) to 44 s (243 k-points, spin-polarised, light settings) on 4 vCPUs (AMD EPYC), summing to 6.9 min.", "r²SCAN single point, 4 runs (24 atoms, 128 k-points, spin-polarised, light settings): 16 to 34 s each on 16 vCPUs (AMD EPYC), summing to 99 s.", "r²SCAN relaxation, 2 runs (12 atoms, 243 k-points, spin-polarised, 5 steps): 11 to 16 s each on 16 vCPUs (AMD EPYC).", "r²SCAN single point with band energies (12 atoms, 243 k-points, bands at 139 k-points): 14 s on 16 vCPUs (AMD EPYC).", "Together these used 66 vCPU-minutes."]}}